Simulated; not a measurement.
{"property": "core-level binding energies and their shifts (XPS)", "surface": "dried amorphous SiO₂, with strained, exposed Si and 1.4 free OH per nm²", "species": "AlMe2(OiPr) (isopropoxodimethylaluminium), after a reaction on the surface. Its Al is bonded to 1 O of the surface; its O is bonded to 1 Si of the surface. It has gone into one of the slab's bonds. Within the slab 1 Si–O bond opened.", "structure_from": "r²SCAN+rVV10 in our DFT code relaxed it, after a search with a learned potential. That search was for the whole adsorbate and met this product on the way, so other products may lie lower, and the barrier to it wasn't calculated.", "series": ["Core levels of the products of the adsorption of compounds of Al on dried amorphous SiO₂, with strained, exposed Si and 1.4 free OH per nm², changing the ligands", "Core levels of the products of the adsorption of AlMe2(OiPr) on amorphous SiO₂, changing how the surface is ended"], "slab": "The slab was cut from a glass that the learned potential PET-MAD-S 1.6 quenched from the melt, and that r²SCAN+rVV10 relaxed to zero stress. Its lower part is held, and the cut bonds there are capped with H or OH. That potential chose which silanols to condense, and annealed the top, and r²SCAN+rVV10 then chose among several forms. Here its cell has 59 O, 29 Si, 21 H, Al and 5 C in all, on 1.45 nm², which makes 0.69 of the added species per nm². This is one patch of 1.5 nm² of one glass, whose sites differ from each other and from other patches'. It has strained small rings, and hollows about 5 Å deep. Its two silanols are a vicinal pair, with no hydrogen bond. One top Si is strongly flattened, and may be unusually reactive. The clean face is metastable, as a rearranged form of a slab of 95 atoms lies about 2.4 eV lower in r²SCAN+rVV10.", "definition": "A binding energy is the energy that takes one electron out of that atom's core shell, with the other electrons relaxed and the nuclei held, as in the main line of an X-ray photoelectron spectrum (XPS). It counts from the clean face's vacuum level, with the substrate's own lines held where they are on the clean face, as spectra are aligned in practice. A measured spectrum counts from the sample's Fermi level, and so lies several eV lower, so it's the distances between the lines here, the substrate's included, that compare with one. A shift is this line less the other, so that a positive one is a higher binding energy. Its initial-state part is the change in the depth of the shell's Kohn–Sham level without a hole, and its final-state part is the rest, which is negative where the hole is better screened. Satellites, multiplets and vibrations are left out.", "method": "Plane-wave PAW DFT in VASP 6.6.1, in r²SCAN, HSE06 and PBEsol, all on that one structure, with a cutoff of 450 eV, real-space projectors, Gaussian smearing of 0.05 eV, the Γ point, and the Coulomb kernel cut off across the vacuum. The PAW files are O, Si_GW, H, Al_GW and C. Each energy is the difference of two self-consistent total energies, with and without the hole (ΔSCF). The hole is spherical and has no spin, and the rest of the core is frozen. The runs have no spin. The electron leaves the slab. Our own classical correction turns the thin slab, with a hole in every cell, into a thick solid with one hole. It treats the hole as a charge in a layered dielectric (after Komsa and Pasquarello, Phys. Rev. Lett. 110, 095505, 2013), whose permittivity is the slab's own answer to a field in r²SCAN. With a hole the bands' fillings are held, with few or no empty bands, so VASP's warnings of too few bands and of their order are expected. The energy is minimised until a step gains under 3 meV, or for at most 16 steps (twice, if those still gain over 30), in PBEsol from the ground state's orbitals, and then in each other functional from the last one's. That aims at the state which grows out of the ground state, though where the hole pulls an empty level down, electrons can drift into it. Charges are Bader's, from critic2, and count the hole's own. They're only a rough guide to a shift, since a hole makes its atom's basin swell, and the border between two atoms of one element moves easily. So a species' gain of Bader electrons overstates what the hole draws from the slab, most of all where its atom is bonded to the surface. A bond here is a distance within about 0.4 Å of the sum of two covalent radii. For H that is 0.3 Å, so a line's fragment may be named without an H that bridges to the surface.", "scale": "The calculation gives only differences, so each functional is made to match one measured line of each element, which no shift depends on: Al 2p3/2 at 72.7 eV from the Fermi level in aluminium (as given by Preobrajenski et al., 2021), with HSE06 made to match r²SCAN on AlCl3 gas instead; O 1s at 539.9 eV in H2O gas (as given by Ozaki et al., 2016); C 1s at 290.84 eV in CH4 gas (as given by Wang and Chong, 2025); Si 2p3/2 at 107.1 eV in SiH4 gas (our estimate from the 107.3 eV that Ozaki et al., 2016 give for Si 2p, which we take for the doublet's centre). ", "known_errors": "Our lab check was on OH, water and small molecules on oxides, half of them on TiO₂. r²SCAN missed 14 measured shifts between two lines of one element in one sample by 0.30 eV on average, or 11% of their mean size (HSE06 by 0.31 eV and PBEsol by 0.29 eV), and by 1.1 at most, and had the right sign in 14 of the 14 of 0.2 eV or more. It missed 4 distances between lines of unlike elements by 0.34 eV on average, or 0.16% (HSE06 by 0.26 eV and PBEsol by 0.53 eV), and by 0.5 at most. That met our own marks. It had no case like this one, with such a species on this sort of substrate, so these values' errors may be larger. The scale of Al is set in a metallic crystal, and carries over to other materials less well. On such scales r²SCAN's binding energies of gases were off from measurements by -0.1 to +0.1 eV for Sn, -1.2 to -0.3 eV for Ti, -1.1 to -0.3 eV for Cr, +0.3 to +0.4 eV for Fe and +0.2 to +0.9 eV for Co (at most 0.3%), and no other element was tested. A distance between such a line and another element's has that error too, and shifts between like compounds should be surer. On the molecules by which we chose the PAW files, r²SCAN's shifts differed on average from those of all-electron PySCF, whose whole core relaxes, by 0.15 eV for Al (6%; 6 molecules; 0.09 eV in the final-state part alone), 0.03 eV for O (2%; 8 molecules; 0.05 eV in the final-state part alone), 0.05 eV for C (1%; 10 molecules; 0.03 eV in the final-state part alone) and 0.18 eV for Si (7%; 6 molecules; 0.11 eV in the final-state part alone). In tests on a few insulators and semiconductors, a line moved by 0.03 eV on average and 0.16 at most with the holes twice as far apart, at the same coverage (21 holes, in PBEsol); by 0.03 eV on average and 0.10 at most with a thicker slab (9 holes, in PBEsol); by 0.01 eV on average and 0.08 at most with a finer k-mesh (15 holes, in PBEsol); by 0.03 eV on average and 0.13 at most with a cutoff of 600 eV and exact projectors (9 holes, in r²SCAN). Between our thin slabs of one compound, the distance of the substrate's own lines from each other varies by up to about 0.4 eV (0.7 in SrTiO₃). No shift of a surface species from a free molecule was checked against measurements, and such a one also has the error of the face's vacuum level. The lines are for this coverage, and include the field of the species in the other cells. In three PBEsol tests outside metals, a quarter of the coverage moved a line by 0.14 to 0.37 eV, or 14 to 27% of the species' change to the vacuum level. A line also depends on its structure: bonds 0.02 Å shorter moved one molecule's Hf 4f by 0.22 eV.", "substrate": {"about": "Its own lines are of a hole on one atom near the clean slab's middle, which is only 5 Å under its outermost atoms, moved by their initial-state shifts to the mean of that element's atoms there.", "binding_energy_eV": {"Si 2p3/2": {"r²SCAN": 108.81, "HSE06": 108.85, "PBEsol": 108.57}, "O 1s": {"r²SCAN": 538.17, "HSE06": 538.16, "PBEsol": 538.18}}, "standard_deviation_of_those_atoms'_levels_in_r²SCAN_eV": {"Si": 0.18, "O": 0.16}, "electronic_permittivity_in_the_slab's_middle_in_r²SCAN": 2.3, "change_of_the_vacuum_level_from_the_clean_face's_in_r²SCAN_eV": -0.72}, "lines": [{"line": "Al 2p3/2", "atom": "Al1", "which_is": "Al in C5H13AlO, bonded to 2 C and O, and to O of the surface", "atoms_like_it_with_itself": 1, "bond_lengths_ang": {"C": [1.96, 1.97], "O": [1.97], "surface O": [1.74]}, "height_over_the_clean_face's_outermost_heavy_atom_ang": 0.0, "binding_energy_eV": {"r²SCAN": 79.06, "HSE06": 79.02, "PBEsol": 78.94}, "shifts": [{"from": "free AlMe2(OiPr)'s Al bonded to O and 2 C", "eV": {"r²SCAN": -0.38, "HSE06": -0.41, "PBEsol": -0.44}, "initial-state_part_in_r²SCAN_eV": 0.43, "final-state_part_in_r²SCAN_eV": -0.81}], "in_r²SCAN": {"bader_charge_without_and_with_the_hole_e": [2.37, 2.59], "species'_gain_of_bader_electrons_with_the_hole": 0.19, "correction_for_the_hole's_images_already_included_eV": 2.34}}, {"line": "O 1s", "atom": "O2", "which_is": "O in C5H13AlO, bonded to C and Al, and to Si of the surface", "atoms_like_it_with_itself": 1, "bond_lengths_ang": {"C": [1.49], "Al": [1.97], "surface Si": [1.67]}, "height_over_the_clean_face's_outermost_heavy_atom_ang": 0.0, "binding_energy_eV": {"r²SCAN": 539.21, "HSE06": 539.22, "PBEsol": 539.23}, "shifts": [{"from": "the substrate's own line", "eV": {"r²SCAN": 1.04, "HSE06": 1.06, "PBEsol": 1.06}, "initial-state_part_in_r²SCAN_eV": 1.34, "final-state_part_in_r²SCAN_eV": -0.3}, {"from": "free AlMe2(OiPr)'s O bonded to C and Al", "eV": {"r²SCAN": 2.41, "HSE06": 2.47, "PBEsol": 2.31}, "initial-state_part_in_r²SCAN_eV": 3.1, "final-state_part_in_r²SCAN_eV": -0.69}], "in_r²SCAN": {"bader_charge_without_and_with_the_hole_e": [-1.43, -0.84], "species'_gain_of_bader_electrons_with_the_hole": 0.16, "correction_for_the_hole's_images_already_included_eV": 2.35}}, {"line": "C 1s", "atom": "C3", "which_is": "C in C5H13AlO, bonded to 3 H and Al", "atoms_like_it_with_itself": 2, "bond_lengths_ang": {"H": [1.09, 1.1, 1.1], "Al": [1.96]}, "height_over_the_clean_face's_outermost_heavy_atom_ang": 0.9, "binding_energy_eV": {"r²SCAN": 288.99, "HSE06": 289.03, "PBEsol": 289.06}, "shifts": [{"from": "free AlMe2(OiPr)'s C bonded to 3 H and Al", "eV": {"r²SCAN": -0.59, "HSE06": -0.58, "PBEsol": -0.62}, "initial-state_part_in_r²SCAN_eV": 0.18, "final-state_part_in_r²SCAN_eV": -0.77}], "in_r²SCAN": {"bader_charge_without_and_with_the_hole_e": [-0.71, -1.34], "species'_gain_of_bader_electrons_with_the_hole": 0.09, "range_of_the_like_atoms'_initial-state_shifts_from_this_one_eV": [0.0, 0.26], "correction_for_the_hole's_images_already_included_eV": 2.39}}, {"line": "C 1s", "atom": "C4", "which_is": "C in C5H13AlO, bonded to H, O and 2 C", "atoms_like_it_with_itself": 1, "bond_lengths_ang": {"H": [1.09], "O": [1.49], "C": [1.51, 1.51]}, "height_over_the_clean_face's_outermost_heavy_atom_ang": 1.4, "binding_energy_eV": {"r²SCAN": 293.21, "HSE06": 293.32, "PBEsol": 293.16}, "shifts": [{"from": "free AlMe2(OiPr)'s C bonded to H, O and 2 C", "eV": {"r²SCAN": 1.32, "HSE06": 1.38, "PBEsol": 1.23}, "initial-state_part_in_r²SCAN_eV": 2.02, "final-state_part_in_r²SCAN_eV": -0.7}], "in_r²SCAN": {"bader_charge_without_and_with_the_hole_e": [0.39, -0.61], "species'_gain_of_bader_electrons_with_the_hole": 0.12, "correction_for_the_hole's_images_already_included_eV": 2.45}}, {"line": "C 1s", "atom": "C5", "which_is": "C in C5H13AlO, bonded to 3 H and C", "atoms_like_it_with_itself": 2, "bond_lengths_ang": {"H": [1.09, 1.09, 1.09], "C": [1.51]}, "height_over_the_clean_face's_outermost_heavy_atom_ang": 1.8, "binding_energy_eV": {"r²SCAN": 291.19, "HSE06": 291.21, "PBEsol": 291.13}, "shifts": [{"from": "free AlMe2(OiPr)'s C bonded to 3 H and C", "eV": {"r²SCAN": 0.9, "HSE06": 0.91, "PBEsol": 0.8}, "initial-state_part_in_r²SCAN_eV": 1.56, "final-state_part_in_r²SCAN_eV": -0.66}], "in_r²SCAN": {"bader_charge_without_and_with_the_hole_e": [0.0, -1.13], "species'_gain_of_bader_electrons_with_the_hole": 0.08, "correction_for_the_hole's_images_already_included_eV": 2.48}}, {"line": "O 1s", "atom": "O6", "which_is": "surface O bonded to Si, and to Al of the species", "atoms_like_it_with_itself": 1, "bond_lengths_ang": {"Si": [1.59], "species Al": [1.74]}, "height_over_the_clean_face's_outermost_heavy_atom_ang": -1.8, "binding_energy_eV": {"r²SCAN": 536.69, "HSE06": 536.63, "PBEsol": 536.72}, "shifts": [{"from": "the substrate's own line", "eV": {"r²SCAN": -1.48, "HSE06": -1.53, "PBEsol": -1.46}, "initial-state_part_in_r²SCAN_eV": -1.16, "final-state_part_in_r²SCAN_eV": -0.32}], "in_r²SCAN": {"bader_charge_without_and_with_the_hole_e": [-1.63, -0.9], "correction_for_the_hole's_images_already_included_eV": 2.2}}, {"line": "Si 2p3/2", "atom": "Si7", "which_is": "surface Si bonded to 3 O, and to O of the species", "atoms_like_it_with_itself": 1, "bond_lengths_ang": {"O": [1.62, 1.62, 1.65], "species O": [1.67]}, "height_over_the_clean_face's_outermost_heavy_atom_ang": -1.3, "binding_energy_eV": {"r²SCAN": 109.39, "HSE06": 109.47, "PBEsol": 109.14}, "shifts": [{"from": "the substrate's own line", "eV": {"r²SCAN": 0.58, "HSE06": 0.61, "PBEsol": 0.57}, "initial-state_part_in_r²SCAN_eV": 0.66, "final-state_part_in_r²SCAN_eV": -0.08}], "in_r²SCAN": {"bader_charge_without_and_with_the_hole_e": [3.21, 3.43], "correction_for_the_hole's_images_already_included_eV": 2.23}}], "agreement_of_the_functionals": {"shifts_whose_sign_they_agree_on": 8, "shifts_whose_sign_they_disagree_on": 0, "their_mean_span": "0.08 eV, or 7% of the shifts' mean size"}, "clean_face's_top_atoms'_binding_energies_in_r²SCAN_eV": ["O bonded to H and Si, 0.3 Å deep: 538.64", "Si bonded to 4 O, 1.1 Å deep: 109.34", "O bonded to 2 Si, 1.6 Å deep: 537.91"], "structure": {"about": "In Å, with z along the outward normal. The atoms with lines are numbered, and the rest of the species and the slab's nearest atoms follow.", "cell_ang": [[12.048, 0.0, 0.0], [-0.184, 12.041, 0.0], [0.0, 0.0, 23.0]], "atoms": ["Al1 0.00 0.00 0.00", "O2 -0.90 1.75 0.08", "C3 1.69 0.39 0.91", "C4 -1.14 2.19 1.49", "C5 -2.60 2.13 1.85", "O6 0.02 -0.05 -1.74", "Si7 -1.77 2.33 -1.22", "C -1.40 -1.15 0.76", "H -1.12 -2.20 0.72", "H -2.31 -0.99 0.16", "H -1.67 -0.94 1.80", "H 2.27 -0.51 1.15", "H 1.55 0.91 1.87", "H 2.34 1.03 0.31", "C -0.48 3.54 1.69", "H -2.69 2.28 2.93", "H -3.03 1.16 1.61", "H -3.18 2.92 1.37", "H -0.60 1.44 2.06", "H 0.57 3.49 1.39", "H -1.00 4.31 1.13", "H -0.52 3.80 2.75", "Si 0.93 -0.18 -3.04", "O -0.69 2.67 -2.38", "O -2.34 3.79 -0.85", "O -3.09 1.35 -1.30", "H -2.92 -2.77 0.00", "O 0.04 -0.57 -4.34", "H 0.98 -5.94 0.32", "O 2.08 -1.33 -2.83", "O -0.96 -4.40 -0.76", "O 1.72 1.22 -3.38", "O 3.88 -1.09 -0.97", "O -3.40 -3.54 -0.31", "O 1.38 -2.65 -0.67", "O -2.93 2.52 -3.86", "Si -3.74 4.48 -1.30", "O -4.84 3.22 -1.08", "Si -4.71 1.63 -1.58", "Si -0.47 3.54 -3.76", "Si 0.65 -4.14 -0.94", "Si 2.71 -2.12 -1.55", "O -2.51 -0.07 -3.75", "Si -1.49 -1.02 -4.59", "Si -2.56 -4.67 -1.10", "O 4.21 1.04 -2.56"]}, "run_times": ["the ground state of a slab in VASP, in PBEsol and then r²SCAN and then HSE06, with its answer to a field (115 atoms): 812 s on 16 vCPUs (AMD EPYC).", "a core hole of a slab in VASP, in PBEsol and then r²SCAN and then HSE06, 7 runs (115 atoms): 516 to 764 s each on 16 vCPUs (AMD EPYC, Intel Xeon)."]}